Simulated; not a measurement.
{"formula": "Na3Cd2AsO6", "space_group": "C2/m", "property": "point defect", "of": {"defect": "interstitial H"}, "method": {"name": "HSE06 supercell at one k-point, with the atoms held where r²SCAN left them after a search in PBEsol, and corrected for its size", "program": "VASP 6.6.1, with our DFT code for the band gap and the permittivities, and pydefect 0.10.1 for the correction"}, "notes": ["Charges from +1 to −1 were calculated, in a supercell of 72 atoms whose images lie 9.6 Å apart. There, at one mean-value k-point, away from Γ, VASP relaxed twelve defect structures with PBEsol, and then, with r²SCAN, the best at each charge that the defect held. A relaxation stops, often at its first step in the second functional, once it is predicted to gain under 4 meV more in the first or 8 meV in the second, and that gain is counted. One that runs out of steps may have up to 50 meV left. The size correction (after Kumagai and Oba) uses a static permittivity of 8.1 to 16.6 by axis.", "Only its likeliest places were calculated, so a lower one may have been missed. Only the nearest neighbours are listed, so longer bonds may be left out.", "The remaining notes are on the crystal's structure and ground state.", "The gap of an oxide of Zn, Cd, In or tetravalent Sn in r²SCAN is often half the real one."], "caution": "Some of these results are doubtful; see the notes after them.", "values": {"host_band_gap_eV": 2.97, "stable_charges": null, "transition_levels": [{"charges": "+1/-1", "above_valence_band_eV": null, "below_conduction_band_eV": null}]}, "structure": {"cell": {"a": 5.585, "b": 9.633, "c": 5.664, "beta": 110.02}, "sites": [["Na", "2a", 0, 0, 0], ["Na", "4g", 0, 0.3356, 0], ["Cd", "4h", 0, 0.1672, 0.5], ["As", "2d", 0, 0.5, 0.5], ["O", "4i", 0.2926, 0, 0.6979], ["O", "8j", 0.2076, 0.3612, 0.7089]], "relaxed_in": "r²SCAN", "starting_structure": "a calculated one from the Open Quantum Materials Database"}, "ground_state": {"method": "r²SCAN", "program": "our DFT code", "energy_above_hull_meV_per_atom": 96, "magnetic_order": "none"}, "notes_on_the_results": {"notes": ["VASP then ran HSE06 on four of the defect's structures and on the perfect cell, with the atoms held. Those are the states that were stable in r²SCAN or might become so, and the hybrid hasn't tested any other charge. The valence-band top is the perfect cell's highest level, moved by r²SCAN's step from its k-point to the true top, and the gap of 3.0 eV is HSE06's by our DFT code.", "As the Fermi level rises through the gap, the defect's charge seems to go from +1 to −1. (+1/−1) isn't settled: at a charge of 0, the study in r²SCAN, with self-interaction taken out, traps its electron, and the hybrid binds it less than that study does, and by under 0.6 eV if at all, on a structure from that study. Whatever that state's energy, the charges +1 and −1 cross 2.82 eV above the valence-band top and 0.14 eV below the conduction-band bottom, so the donor level is at least that deep. The charge of −1 may not be stable at all, since the state at a charge of 0 may lie lower.", "Counting from the valence-band top, the study from r²SCAN's energies, in the same gap, has (+1/0) at 2.20 eV. That study's energy at a charge of 0 isn't plain r²SCAN's, whose self-interaction tends to spread a carrier. The trapped electron's energy is taken from its orbital, as calculated in the same structure without that carrier. Not all of that study's levels are settled.", "At a charge of +1, it has 1 O at 0.97 Å. At a charge of −1, it has 1 O at 0.98 Å, and one O atom has moved 0.8 Å away from it.", "With self-interaction taken out, the study in r²SCAN traps an electron 0.77 eV from the conduction-band bottom, at a charge of 0. Methods can differ by half an eV or more on such a carrier, even on one structure.", "These further numbers aren't settled. A state at a charge of 0 isn't counted, since a carrier is bound less than in r²SCAN with its self-interaction taken out. If it is counted, then by HSE06's own states, at +1, 0 and −1, the metastable (+1/0) lies 0.07 eV below the conduction-band bottom.", "No starting structure put a second electron into the first one's distortion, so a state with two may lie lower than any here, which would deepen its level or add one.", "HSE06 often makes so wide a gap too narrow, by a few tenths of an eV or, in the widest, by over 2 eV, so levels may lie further from one edge or both than is given, and one just inside the true gap may be missed."], "on_the_method": {"known_error": "This sort of defect wasn't checked systematically, but donors' levels deeper than 0.1 eV were 0.3 eV from measured ones on average, and anion vacancies' 0.5 eV."}}, "run_times": {"this_property": ["Our DFT code, r²SCAN single point (12 atoms, 4×4×4 k-mesh): 8 s on 4 vCPUs (Intel Xeon).", "Our DFT code, HSE06 single point with band energies (12 atoms, 4×4×4 k-mesh, bands at 2 k-points): 63 s on 16 vCPUs (Intel Xeon).", "Our DFT code, r²SCAN single point with band energies (12 atoms, 135 k-points, bands at 4 k-points): 12 s on 4 vCPUs (Intel Xeon).", "Our DFT code, r²SCAN DFPT Γ-point phonons, permittivity and Born charges with their ground state (12 atoms, 96 k-points, further k-points of its own for the field's response): 64 s on 16 vCPUs (Intel Xeon).", "pydefect, finite-size charge corrections, 18 runs: 2 to 4 s each on 4 vCPUs (AMD EPYC), summing to 50 s.", "Its runs, timed or not, include those on the perfect crystal, and the semilocal search for the defect's structures."]}}